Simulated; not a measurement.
{"material": "amorphous SiO₂/largely crystalline HfO₂ with an oxide layer of 50% Tb and 50% W", "family": "dipole layers between amorphous silica and largely crystalline hafnia", "design": {"dopant": "W", "codopant": "Tb", "share": 50}, "added_cations_1e14_per_cm2": {"Tb": 3.63, "W": 3.63}, "method": "Learned potentials made this structure. NEP89 quenched the two films, and PET-MAD relaxed them, and then, with every mass set to 25 u, melted the middle of the stack at 5000 K, held it at 3200 K for 4.5 ps, cooled it to 1400 K in 9 ps and then to 100 K, and relaxed it. r²SCAN in our DFT code at 500 eV (PAW, Γ point, dipole correction) then relaxed it for up to 12 steps, towards 0.12 eV/Å. Atoms tagged 0 stayed where the potentials put them, and those tagged 2 moved as one body. The undoped stacks' and crystalline oxides' values were calculated beforehand in our DFT code, with the same PAW files. A threshold shift is the vacuum step of a blank, which is the same stack with a layer of HfO₂, less this stack's. The learned potential is poor for open 4f shells, so it melted Y in place of Tb, and only the DFT relaxation tells the two apart. There Tb is trivalent, with its 4f electrons held in the core, so their levels are left out of the gap.", "check_against_measurements": "This method missed its check: for six elements, differences between mean shifts were 0.32 V off, where 0.25 was allowed and predicting no change gives 0.44. That supports a large change's direction, and not its size. The other quantities are unchecked. No measured shift was compared for Tb. No measured shift was compared for W.", "limits": "There is no silicon channel, gate metal or fixed charge, and the layer was put at the interface by hand. The potentials have no explicit long-range electrostatics. PET-MAD's energies favour large dipoles more than r²SCAN's do, so it probably exaggerates differences between layers. The slab's free faces can set its gap. The melt's height is fixed by an assumed volume for each oxide, which the added thickness mostly repeats.", "note": "This is one small glass. Its step scatters from glass to glass by 0.6 to 1.2 V, depending on the layer, so only the mean of many is a prediction. A state's shares are as our DFT code divides it among the atoms, and another division would give other shares.", "caution": "Some of these results are doubtful; see the notes after them.", "zero_of_the_shifts": "The blank only adds HfO₂ to HfO₂, which should shift nothing, yet its vacuum step lies 0.26 ± 0.05 V from that of the stack with no layer, for an unknown cause. So the zero of these shifts is unsure by about that much, and those from the blank were mostly more negative than the measured ones. This layer's mean shift is negative from the blank and positive from the stack with no layer, so the calculation doesn't show which way it moves a threshold.", "threshold_shift_of_all_cells_V": {"mean": -0.208, "standard_error": 0.063, "cells": 125, "mean_from_the_stack_with_no_layer": 0.048}, "r2SCAN": {"vacuum_step_hafnia_less_silica_eV": -1.259, "slab_gap_eV": 3.334, "highest_filled_state_shares": {"O": 0.95, "Si": 0.0, "Hf": 0.05, "W": 0.0, "Tb": 0.0}, "lowest_empty_state_shares": {"O": 0.37, "Si": 0.0, "Hf": 0.05, "W": 0.55, "Tb": 0.03}, "threshold_shift_V": -0.359, "largest_force_left_eV_per_angstrom": 0.117, "dopants": {"Tb": {"effective_coordination_number": 5.02, "oxygen_bond_angstrom": 2.235, "share_of_its_oxygens_on_Si": 0.21, "share_of_its_oxygens_on_Hf": 0.47}, "W": {"effective_coordination_number": 4.31, "oxygen_bond_angstrom": 1.819, "share_of_its_oxygens_on_Si": 0.22, "share_of_its_oxygens_on_Hf": 0.28}}, "Si_O_Si_bridges": 44, "oxygens_on_one_Si": 8, "O_O_bonds": 0}, "structure_from_the_learned_potentials": {"cell_angstrom": [10.5, 10.5, 30.0], "elements": "O O O O Si O Si O O O O O Si O O Si Si Si O Si Si O O O Si O Si O O Si O O O Si O O O O O Si Si O O Si O O O O O Si Si O O O O O O Si Si O Si O O O Si Si O O Si O O Si O O Hf Hf O O O O O O O O O Hf Hf O Hf O Hf Hf Hf Hf O O Hf O Hf O O O O O O O O Hf Hf O Hf Hf Hf O O O Hf O O O O O O Hf O Hf O O O O O O Hf Hf O O O Hf O O O O Hf Hf O O O O O O W Tb O O O Tb O O W O O O O W O O W Tb Tb O", "tags": "10110000110111101011100100001110110111110001000101110100000011100101001011211212112221121211122221221211121222221122222121121111121221211112221211111111111111111111111111", "positions_angstrom": [[3.197, 7.25, 10.714], [8.443, 6.073, 7.821], [6.189, 5.624, 12.274], [4.23, 8.954, 9.07], [9.724, 2.888, 8.302], [2.887, 0.908, 8.007], [4.263, 3.494, 6.974], [10.034, 6.24, 5.811], [0.751, 9.081, 10.203], [10.289, 1.796, 11.946], [4.219, 4.968, 6.308], [10.042, 6.517, 10.142], [3.421, 1.864, 9.305], [3.771, 4.463, 12.061], [9.598, 5.149, 12.413], [7.697, 0.242, 5.832], [0.393, 2.269, 13.344], [8.454, 5.959, 6.188], [10.266, 9.384, 12.705], [2.382, 3.694, 11.645], [4.682, 5.422, 13.01], [3.634, 6.554, 8.169], [2.22, 6.694, 6.005], [7.454, 3.953, 15.437], [1.938, 1.7, 6.92], [7.77, 4.581, 5.598], [6.352, 8.117, 6.092], [4.83, 7.526, 5.947], [7.75, 5.472, 10.233], [5.036, 9.902, 10.123], [8.468, 0.026, 11.323], [3.028, 2.708, 6.218], [8.902, 8.799, 8.969], [9.047, 5.622, 9.241], [8.655, 2.882, 7.115], [9.215, 1.935, 9.534], [10.358, 7.257, 18.995], [1.752, 3.102, 13.042], [2.56, 2.486, 10.557], [8.869, 1.572, 11.111], [7.491, 9.409, 8.475], [9.236, 10.458, 5.388], [0.541, 7.594, 7.906], [0.909, 8.685, 11.795], [6.641, 9.567, 5.36], [3.904, 3.24, 8.567], [10.012, 4.357, 8.937], [6.576, 9.89, 9.704], [6.643, 8.289, 7.674], [4.166, 7.372, 9.423], [6.782, 6.531, 10.994], [2.38, 9.097, 12.385], [7.672, 0.173, 7.466], [0.86, 7.122, 12.178], [0.144, 10.117, 7.673], [0.609, 8.67, 5.505], [5.844, 3.1, 6.804], [0.024, 8.908, 8.754], [0.727, 7.261, 6.305], [7.322, 1.73, 5.28], [0.196, 5.828, 11.488], [7.801, 2.576, 11.775], [1.371, 4.795, 11.062], [1.306, 0.767, 5.748], [0.179, 10.134, 6.043], [3.633, 8.123, 12.027], [0.671, 2.4, 7.721], [6.168, 6.76, 16.242], [3.73, 6.478, 6.572], [7.495, 7.1, 5.546], [4.501, 0.916, 10.05], [7.357, 3.101, 6.186], [7.184, 1.561, 20.037], [5.139, 10.444, 18.644], [7.382, 7.126, 24.292], [1.283, 3.546, 20.595], [7.528, 8.833, 17.755], [8.53, 1.877, 24.72], [10.398, 3.57, 19.119], [8.856, 3.628, 22.907], [2.063, 8.998, 20.426], [10.094, 8.805, 21.102], [3.28, 5.373, 24.718], [0.882, 3.624, 22.714], [0.843, 8.876, 24.673], [0.959, 0.099, 20.63], [9.011, 2.042, 19.407], [8.531, 8.875, 24.72], [6.127, 3.427, 20.415], [6.131, 3.629, 22.707], [5.748, 0.119, 20.482], [5.51, 3.883, 16.227], [1.296, 7.158, 20.488], [7.382, 3.627, 24.294], [3.286, 8.88, 24.716], [6.09, 8.878, 24.661], [4.722, 8.879, 23.187], [7.99, 3.941, 19.932], [9.974, 8.877, 23.198], [3.285, 1.877, 24.716], [5.238, 5.395, 20.854], [3.601, 3.627, 22.899], [7.722, 10.362, 13.893], [8.591, 2.078, 17.36], [2.061, 1.726, 20.367], [3.606, 7.127, 22.907], [2.489, 5.27, 20.704], [4.721, 1.879, 23.186], [7.385, 0.126, 24.293], [0.841, 1.878, 24.675], [9.973, 1.878, 23.199], [2.135, 3.625, 24.297], [8.931, 8.723, 19.411], [4.896, 1.922, 21.065], [8.854, 7.13, 22.902], [6.085, 5.378, 24.664], [2.135, 7.127, 24.298], [6.132, 7.125, 22.705], [0.884, 7.13, 22.713], [5.306, 7.152, 18.797], [3.605, 0.13, 22.9], [2.468, 6.822, 18.748], [3.819, 5.245, 16.97], [2.14, 0.126, 24.298], [9.746, 10.183, 16.199], [3.888, 5.419, 19.136], [1.419, 5.164, 15.987], [10.117, 1.914, 21.122], [9.866, 0.104, 19.194], [0.838, 5.381, 24.665], [9.21, 5.193, 17.308], [8.528, 5.38, 24.716], [4.719, 5.376, 23.189], [9.272, 5.402, 19.276], [6.089, 1.88, 24.66], [7.286, 9.185, 20.48], [10.392, 5.423, 21.011], [6.191, 7.377, 20.639], [7.941, 6.82, 19.838], [8.858, 0.127, 22.907], [0.884, 0.126, 22.718], [6.133, 0.126, 22.707], [9.274, 3.578, 16.271], [9.969, 5.38, 23.192], [4.86, 8.842, 21.11], [4.818, 9.179, 11.598], [2.454, 3.833, 18.632], [2.006, 0.196, 16.807], [3.999, 8.509, 16.9], [5.889, 1.915, 16.242], [8.378, 9.127, 12.767], [7.928, 4.138, 13.131], [0.77, 2.718, 16.615], [8.532, 7.852, 13.929], [0.963, 0.936, 14.195], [2.432, 7.069, 16.639], [5.374, 3.908, 18.579], [9.769, 3.002, 14.286], [5.835, 8.158, 17.177], [3.529, 2.771, 16.118], [7.454, 7.904, 11.555], [5.012, 4.668, 14.39], [5.875, 9.654, 15.976], [0.869, 10.208, 15.553], [4.084, 6.978, 13.127], [1.339, 8.532, 15.254], [2.194, 3.774, 16.826], [4.28, 0.489, 16.843], [7.588, 0.399, 16.066], [5.601, 6.834, 9.95]]}, "structure_after_r2SCAN": {"cell_angstrom": [10.5, 10.5, 30.0], "elements": "O O O O Si O Si O O O O O Si O O Si Si Si O Si Si O O O Si O Si O O Si O O O Si O O O O O Si Si O O Si O O O O O Si Si O O O O O O Si Si O Si O O O Si Si O O Si O O Si O O Hf Hf O O O O O O O O O Hf Hf O Hf O Hf Hf Hf Hf O O Hf O Hf O O O O O O O O Hf Hf O Hf Hf Hf O O O Hf O O O O O O Hf O Hf O O O O O O Hf Hf O O O Hf O O O O Hf Hf O O O O O O W Tb O O O Tb O O W O O O O W O O W Tb Tb O", "tags": "10110000110111101011100100001110110111110001000101110100000011100101001011211212112221121211122221221211121222221122222121121111121221211112221211111111111111111111111111", "positions_angstrom": [[3.281, 7.226, 10.706], [8.443, 6.073, 7.821], [6.19, 5.692, 12.154], [4.227, 8.978, 9.07], [9.724, 2.888, 8.302], [2.887, 0.908, 8.007], [4.263, 3.494, 6.974], [10.034, 6.24, 5.811], [0.785, 9.09, 10.178], [10.403, 1.795, 11.738], [4.219, 4.968, 6.308], [10.048, 6.551, 10.11], [3.426, 1.857, 9.29], [3.813, 4.512, 11.88], [9.667, 5.152, 12.356], [7.697, 0.242, 5.832], [0.479, 2.27, 13.144], [8.454, 5.959, 6.188], [10.35, 9.415, 12.691], [2.412, 3.753, 11.525], [4.716, 5.416, 12.878], [3.634, 6.554, 8.169], [2.22, 6.694, 6.005], [7.553, 3.912, 15.21], [1.938, 1.7, 6.92], [7.77, 4.581, 5.598], [6.352, 8.117, 6.092], [4.83, 7.526, 5.947], [7.78, 5.447, 10.224], [5.048, 9.914, 10.123], [8.615, -0.04, 11.179], [3.028, 2.708, 6.218], [8.902, 8.785, 8.949], [9.068, 5.628, 9.226], [8.655, 2.882, 7.115], [9.197, 1.893, 9.45], [10.479, 7.237, 18.548], [1.791, 3.196, 12.93], [2.546, 2.488, 10.509], [8.939, 1.527, 11.018], [7.491, 9.409, 8.475], [9.236, 10.458, 5.388], [0.541, 7.594, 7.906], [0.97, 8.704, 11.763], [6.641, 9.567, 5.36], [3.904, 3.24, 8.567], [10.012, 4.357, 8.937], [6.584, 9.913, 9.7], [6.643, 8.289, 7.674], [4.202, 7.389, 9.389], [6.816, 6.565, 10.899], [2.447, 9.115, 12.325], [7.672, 0.173, 7.466], [0.915, 7.139, 12.133], [0.144, 10.117, 7.673], [0.609, 8.67, 5.505], [5.844, 3.1, 6.804], [0.024, 8.908, 8.754], [0.727, 7.261, 6.305], [7.322, 1.73, 5.28], [0.241, 5.855, 11.431], [7.849, 2.488, 11.691], [1.409, 4.851, 10.932], [1.306, 0.767, 5.748], [0.179, 10.134, 6.043], [3.687, 8.113, 12.011], [0.671, 2.4, 7.721], [6.28, 6.738, 15.78], [3.73, 6.478, 6.572], [7.495, 7.1, 5.546], [4.5, 0.923, 10.06], [7.357, 3.101, 6.186], [7.303, 1.542, 19.617], [5.366, 10.319, 18.158], [7.524, 7.099, 23.823], [1.409, 3.521, 20.129], [7.634, 8.824, 17.302], [8.672, 1.849, 24.251], [10.508, 3.555, 18.654], [8.998, 3.6, 22.438], [2.196, 8.979, 19.951], [10.234, 8.772, 20.639], [3.421, 5.345, 24.249], [1.024, 3.596, 22.246], [0.985, 8.848, 24.204], [1.094, 0.076, 20.159], [9.129, 2.032, 19.013], [8.673, 8.847, 24.252], [6.258, 3.397, 20.002], [6.272, 3.601, 22.239], [5.888, 0.08, 20.024], [5.641, 3.765, 15.982], [1.419, 7.147, 20.029], [7.524, 3.599, 23.825], [3.427, 8.852, 24.248], [6.231, 8.85, 24.193], [4.863, 8.851, 22.718], [8.11, 3.924, 19.509], [10.115, 8.85, 22.729], [3.426, 1.85, 24.247], [5.355, 5.362, 20.414], [3.743, 3.599, 22.43], [7.78, 10.404, 13.691], [8.705, 2.051, 17.017], [2.193, 1.698, 19.905], [3.748, 7.1, 22.438], [2.613, 5.258, 20.271], [4.863, 1.851, 22.718], [7.527, 0.098, 23.825], [0.982, 1.851, 24.206], [10.115, 1.85, 22.73], [2.277, 3.598, 23.828], [9.061, 8.697, 18.966], [5.017, 1.881, 20.595], [8.996, 7.102, 22.433], [6.227, 5.35, 24.195], [2.277, 7.099, 23.829], [6.274, 7.098, 22.237], [1.026, 7.102, 22.244], [5.419, 7.097, 18.35], [3.747, 0.102, 22.431], [2.578, 6.788, 18.284], [3.929, 5.159, 16.568], [2.282, 0.099, 23.83], [9.842, 10.093, 15.907], [3.991, 5.406, 18.701], [1.571, 5.045, 15.496], [10.281, 1.905, 20.673], [9.968, 0.086, 18.771], [0.979, 5.354, 24.197], [9.358, 5.243, 16.882], [8.669, 5.352, 24.248], [4.86, 5.349, 22.72], [9.389, 5.397, 18.843], [6.231, 1.852, 24.192], [7.418, 9.157, 20.035], [10.524, 5.396, 20.554], [6.31, 7.348, 20.178], [8.06, 6.809, 19.384], [9.0, 0.099, 22.439], [1.025, 0.098, 22.249], [6.274, 0.098, 22.238], [9.413, 3.556, 15.972], [10.111, 5.352, 22.724], [4.991, 8.816, 20.641], [4.88, 9.162, 11.592], [2.572, 3.795, 18.219], [2.054, 0.11, 16.529], [4.087, 8.433, 16.486], [6.0, 1.815, 15.976], [8.45, 9.122, 12.661], [7.912, 4.148, 12.956], [0.899, 2.636, 16.274], [8.615, 7.879, 13.851], [1.103, 0.951, 13.942], [2.528, 6.978, 16.147], [5.515, 3.881, 18.156], [9.805, 2.945, 14.039], [5.931, 8.118, 16.727], [3.645, 2.641, 15.748], [7.517, 7.908, 11.456], [5.119, 4.552, 14.152], [5.939, 9.567, 15.502], [0.947, 10.16, 15.237], [4.084, 6.953, 13.127], [1.45, 8.504, 14.89], [2.328, 3.689, 16.404], [4.342, 0.368, 16.412], [7.674, 0.301, 15.897], [5.668, 6.869, 9.83]]}, "notes_on_the_results": {"known_limit": "Where our DFT code holds a lanthanide's 4f shell in the core, it uses pslibrary's PAW files with an added f projector. That projector was set by agreement with VASP, so a repeat in VASP isn't wholly independent. "}, "run_times": ["melt and quench of 2 cells with the learned potential PET-MAD, 64 runs (170 atoms): 2,822 to 5,839 s each on 4 vCPUs (AMD EPYC, Intel Xeon).", "r²SCAN relaxation in our DFT code, 128 runs (170 atoms): 163 to 1,241 s each on 16 vCPUs (AMD EPYC, Intel Xeon).", "HSE06 single point in our DFT code, 3 runs (170 atoms): 606 to 1,069 s each on 16 vCPUs (AMD EPYC, Intel Xeon)."]}